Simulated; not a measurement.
{"formula": "Y2MgNi4Sn3", "space_group": "P-4m2", "property": "Mössbauer parameters", "of": {"nucleus": "119Sn"}, "method": {"name": "r²SCAN", "program": "dft", "known_error": "In our tests its isomer shifts missed 27 measured ones by 0.12 mm/s on average, and its splittings were typically a quarter off, and too large for tin(II)."}, "notes": ["The parameters are for atoms at rest. Velocities are for the γ ray of 23.87 keV. The splitting has the sign of eQVzz, for the excited level's tabulated quadrupole moment Q of −132 mb (Stone, IAEA, INDC(NDS)-0833, 2021). A site's number counts its element's sites in the structure's order.", "The isomer shift is against CaSnO₃ or SnO₂, from the density at the nucleus by a straight line that is fitted to the measured shifts of 27 sites. How well it ranks similar crystals hasn't been tested.", "Spin–orbit coupling is left out, which can move the gradients at and beside Sn. In our tests it moved some heavy elements' by next to nothing, and Bi's in Bi₂Se₃ by over half."], "structure": {"cell": {"a": 4.302, "c": 10.18}, "sites": [["Y", "2g", 0, 0.5, 0.2619], ["Mg", "1a", 0, 0, 0], ["Ni", "1c", 0.5, 0.5, 0.5], ["Ni", "1d", 0, 0, 0.5], ["Ni", "2g", 0, 0.5, 0.8673], ["Sn", "1b", 0.5, 0.5, 0], ["Sn", "2g", 0, 0.5, 0.6281]], "relaxed_in": "r²SCAN", "starting_structure": "a calculated one from the Alexandria database"}, "values": {"sites": {"Sn1": {"isomer_shift_mm_per_s": 1.55, "quadrupole_splitting_mm_per_s": -0.26, "Vzz_1e21_V_per_m2": 3.12, "asymmetry": 0, "Vzz_axis": "along c"}, "Sn2": {"isomer_shift_mm_per_s": 1.62, "quadrupole_splitting_mm_per_s": 0.09, "Vzz_1e21_V_per_m2": -0.97, "asymmetry": 0.59, "Vzz_axis": "at right angles to c"}}, "mean_isomer_shift_mm_per_s": 1.6}, "ground_state": {"method": "r²SCAN", "program": "dft", "energy_above_hull_meV_per_atom": 65, "magnetic_order": "none"}, "notes_on_the_results": {"notes": ["By Löwdin's projections, Sn1's valence shell holds 1.47 s and 3.57 p electrons, of which the p orbital along the axis of Vzz holds 1.12 electrons, and the two across it 1.22 each on average; Sn2's valence shell holds 1.40 s and 3.26 p electrons, of which the p orbital along the axis of Vzz holds 1.10 electrons, and the two across it 1.08 each on average. These counts move charge from anions to cations, so they compare only between sites with like neighbours, and to about 0.03 electron. In our tests an imbalance of under 0.2 electron followed the gradient poorly. In a few test crystals an s electron was worth about +3.6 mm/s of shift, and a p electron −0.4."]}, "run_times": {"this_property": ["r²SCAN single point with electric field gradients (10 atoms, 2,250 k-points): 37 s on 16 vCPUs (AMD EPYC).", "r²SCAN single point with electric field gradients (10 atoms, 968 k-points): 72 s on 4 vCPUs (AMD EPYC).", "r²SCAN single point (10 atoms, 486 k-points): 61 s on 4 vCPUs (AMD EPYC).", "Together these used 19 vCPU-minutes."]}}